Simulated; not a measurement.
{"formula": "BaCu", "space_group": "P6_3/mmc", "property": "phonon-limited electrical resistivity", "method": {"name": "Harmonic phonons and their coupling to the electrons by linear response in r²SCAN, without spin–orbit coupling, and then the Boltzmann equation, whose result our own script scales to the converged plasma energy", "program": "dft", "known_error": "In our tests it gave 0.35 to 1.6 times the measured resistivities of 37 compounds, and typically 0.85 times."}, "notes": ["The mesh of phonons stands for a supercell 13 Å wide. The electrons' smearing of 0.4 eV, with which the phonons were calculated, can hide a weak charge-density wave. For the sums over the Fermi surface, the phonons and their coupling were interpolated onto a much denser mesh.", "The resistivity that is given without an axis is the inverse of the conductivity's mean over directions, the mean free path is a mean too, and the plasma energy a root mean square.", "In our tests on 20 superconductors, λ in r²SCAN was typically 1.5 times the value inferred from experiment."], "caution": "Some of these results are doubtful; see the notes after them.", "structure": {"cell": {"a": 4.425, "c": 16.418}, "sites": [["Ba", "4f", "1/3", "2/3", 0.6247], ["Cu", "2b", 0, 0, 0.25], ["Cu", "2c", "1/3", "2/3", 0.25]], "relaxed_in": "r²SCAN+rVV10", "starting_structure": "a calculated one from the Materials Project"}, "values": {"resistivity_300K_microohm_cm": 32, "resistivity_by_axis_300K_microohm_cm": {"a": 32, "c": 33}, "resistivity_rise_300K_percent_per_K": 0.34, "resistivity_77K_microohm_cm": 6.8, "resistivity_of_8nm_wire_along_best_of_three_axes_300K_microohm_cm": 50, "current_weighted_mean_free_path_300K_nm": 11, "drude_lifetime_300K_fs": 21, "electronic_thermal_conductivity_by_wiedemann_franz_300K_W_per_m_K": 23, "plasma_energy_eV": 2.7, "plasma_energy_by_axis_eV": {"a": 2.7, "c": 2.7}, "root_mean_square_fermi_speed_1e6_m_per_s": 0.48, "states_of_both_spins_at_fermi_level_per_eV_per_atom": 0.43, "electron_phonon_coupling_lambda": 0.18, "transport_electron_phonon_coupling": 0.19, "phonon_energy_below_which_half_of_the_transport_coupling_lies_meV": 8.7, "phonon_energy_below_which_half_of_the_resistivity_at_77K_lies_meV": 8.0}, "ground_state": {"method": "r²SCAN+rVV10", "program": "dft", "energy_above_hull_meV_per_atom": 0, "magnetic_order": "none"}, "notes_on_the_results": {"notes": ["The values aren't for the structure given, but for the one to which it relaxes again in r²SCAN without dispersion forces, where its volume is 3.0% larger.", "The density of states is averaged over much less than 0.1 eV, and a mean over that range differs from it.", "In μΩ cm, the resistivity is 1207 times the transport coupling, λ_tr, over the square of the plasma energy in eV, times 0.99 for how fully 300 K excites the phonons, and times 1.02 for the rest: the current favours the states that scatter least, and the bands change within kT of the Fermi level. The rise with temperature and the value at 77 K are by Ziman's formula, which at 77 K lay 10 to 80% above the full Boltzmann equation in our tests.", "The wire is a square one along c, the best of three directions at right angles, whose walls scatter every electron diffusely. Wires in other directions may differ: in our two tests on cubic metals, they gave up to 7% more in NiAl, and about twice as much in ReO₃.", "The mean free path isn't scaled to the converged plasma energy, and its convergence with the mesh for the Fermi surface wasn't checked. With an eighth of the points on the mesh for the Fermi surface, the resistivity comes out within 1%, and changes by up to 2% along single directions, and the wire's differs by 1%. The full mesh's density of states is within 3% of the converged one. The phonons' own mesh wasn't refined. The phonons were calculated directly at none of the wavevectors that would double the primitive cell, so an instability there could be missed.", "The remaining notes are on the crystal's structure and ground state.", "Learned potentials relaxed some other structures of this formula and put them higher, and DFT didn't calculate them, so one may still be lower."]}, "run_times": {"this_property": ["r²SCAN single point (8 atoms, 50 k-points): 8 s on 4 vCPUs (Intel Xeon 6975P-C).", "r²SCAN relaxation, 2 runs (8 atoms, 4 steps): 19 s (243 k-points) and 24 s (363 k-points) on 4 vCPUs.", "r²SCAN DFPT electron–phonon coupling with its ground state, Boltzmann resistivity and Eliashberg equations (8 atoms, 72 k-points, 9-point q-mesh, 1,944-point fine k- and q-mesh): 35 min on 32 vCPUs (AMD EPYC).", "Together these used 19 vCPU-hours."]}}